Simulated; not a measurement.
{"formula": "La2Cu2O5", "space_group": "Pbam", "property": "lattice thermal conductivity", "of": {"temperature_K": 300}, "method": {"name": "harmonic phonons by finite displacements in r²SCAN", "program": "Our DFT code for the forces and phonopy 4.13 for the interpolation, with our own scripts for the force constants and sums", "known_error": "In our tests of r²SCAN, 11 of 136 crystals with a measured structure had an imaginary mode, and in 7 crystals whose lowest mode was at 20i to 73i cm⁻¹, VASP's lay within 9 cm⁻¹ of it."}, "notes": ["Wavevectors q are in the reciprocal axes of the conventional cell.", "The remaining notes are on the crystal's structure and ground state.", "r²SCAN can choose the wrong magnetic order, or give one to a crystal that really has none."], "caution": "Some of these results are doubtful; see the notes after them.", "structure": {"cell": {"a": 5.472, "b": 10.504, "c": 3.883}, "sites": [["La", "4g", 0.193, 0.1382, 0], ["Cu", "4h", 0.2056, 0.3945, 0.5], ["O", "2b", 0, 0, 0.5], ["O", "4g", 0.2135, 0.3964, 0], ["O", "4h", 0.0768, 0.7113, 0.5]], "relaxed_in": "r²SCAN", "starting_structure": "a measured one from the Crystallography Open Database"}, "values": {"conductivity_W_per_m_K": null}, "ground_state": {"method": "r²SCAN", "program": "our DFT code", "energy_above_hull_meV_per_atom": 13, "magnetic_order": "antiferromagnetic"}, "notes_on_the_results": {"notes": ["No conductivity was calculated, since the Boltzmann equation needs every phonon to be real.", "There are imaginary modes at 2 of the 8 wavevectors that were calculated. The lowest calculated mode is 35i cm⁻¹ at q = (0, 0, 1/2). It has 65% of its kinetic energy on O and 35% on La. O moves furthest. So the crystal would distort at 0 K, unless zero-point motion prevents it. Heat can make such a structure stable, which harmonic phonons can't show.", "The remaining notes are on the crystal's structure and ground state.", "Without a U, the gap in r²SCAN of a compound with moments on an open d shell can be several times too narrow."]}, "run_times": {"this_property": ["Our DFT code, r²SCAN single point, 79 runs (spin-polarised): from 82 s (36 atoms, 128 k-points) to 24 min (72 atoms, 64 k-points) on 16 vCPUs, summing to 12 h.", "Our DFT code, PBEsol+U single point, 2 runs (36 atoms, 24 k-points, spin-polarised): 21 to 31 s each on 4 vCPUs (AMD EPYC).", "Our DFT code, PBEsol+U single point (36 atoms, 90 k-points, spin-polarised): 48 s on 16 vCPUs (AMD EPYC).", "Our DFT code, PBEsol+U search for the lowest filling of the orbitals (36 atoms, 8 k-points, spin-polarised, light settings): 9 s on 4 vCPUs (AMD EPYC).", "Our DFT code, PBEsol+U relaxation (36 atoms, 24 k-points, spin-polarised, 9 steps): 83 s on 16 vCPUs (AMD EPYC).", "Our DFT code, PBEsol+U single point with band energies, 3 runs (36 atoms, 90 k-points, spin-polarised): from 35 s (bands at 43 k-points) to 1.8 min (bands at 58 k-points) on 16 vCPUs, summing to 3.1 min.", "Our DFT code, PBEsol+U DFPT permittivity and Born charges with their ground state (36 atoms, 48 k-points, 192-point k-mesh for the field's response in a reduced basis, spin-polarised): 8.6 min on 32 vCPUs (AMD EPYC).", "phonopy, phonon spectrum and thermal properties from given force constants (18 atoms): 9 s on 4 vCPUs (Intel Xeon).", "phonopy, phonon density of states from given force constants (18 atoms): 3 s on 4 vCPUs (Intel Xeon).", "Together these used 200 vCPU-hours."]}}